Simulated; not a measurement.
{"formula": "La4MgRu2", "space_group": "P1", "property": "electric field gradients and quadrupole couplings", "method": {"name": "r²SCAN", "program": "dft", "known_error": "In our tests on 74 crystals, 83 quadrupole couplings of various elements lay typically 10% from the measured ones, and within 25% four times in five, though small ones can be far off."}, "notes": ["The gradients are for atoms at rest. Vzz is the tensor's principal value of largest size. A coupling is the size of eQVzz/h, for the isotope's tabulated quadrupole moment Q (Stone, IAEA, INDC(NDS)-0833, 2021). A site's number counts its element's sites in the structure's order."], "caution": "Some of these results are doubtful; see the notes after them.", "structure": {"cell": {"a": 6.916, "b": 7.747, "c": 8.298, "alpha": 99.98, "beta": 96.77, "gamma": 104.66}, "sites": [["La", "1a", 0, 0, 0], ["La", "1a", 0.0004, 0.5292, 0.9569], ["La", "1a", 0.1793, 0.4544, 0.4128], ["La", "1a", 0.2158, 0.998, 0.4429], ["La", "1a", 0.5477, 0.7469, 0.1708], ["La", "1a", 0.6327, 0.2872, 0.1891], ["La", "1a", 0.7533, 0.1621, 0.6071], ["La", "1a", 0.7966, 0.6868, 0.573], ["Mg", "1a", 0.3675, 0.3389, 0.8081], ["Mg", "1a", 0.4157, 0.8224, 0.7829], ["Ru", "1a", 0.5094, 0.366, 0.5225], ["Ru", "1a", 0.6911, 0.6397, 0.8808], ["Ru", "1a", 0.8889, 0.0655, 0.3134], ["Ru", "1a", 0.9236, 0.6747, 0.2339]], "relaxed_in": "r²SCAN", "starting_structure": "a calculated one from the Alexandria database"}, "values": {"sites": {"La1": {"Vzz_1e21_V_per_m2": -7.56, "asymmetry": 0.43, "Vzz_axis": "at 58° to its shortest bond (to Ru)", "isotope": "139La", "quadrupole_coupling_size_MHz": 37.7, "highest_NQR_line_MHz": 7.91}, "La2": {"Vzz_1e21_V_per_m2": -9.91, "asymmetry": 0.63, "Vzz_axis": "at 77° to its shortest bond (to Ru)", "isotope": "139La", "quadrupole_coupling_size_MHz": 49.4, "highest_NQR_line_MHz": 10.1}, "La3": {"Vzz_1e21_V_per_m2": -6.72, "asymmetry": 0.99, "isotope": "139La", "quadrupole_coupling_size_MHz": 33.5, "highest_NQR_line_MHz": 6.41}, "La4": {"Vzz_1e21_V_per_m2": 10.6, "asymmetry": 0.25, "Vzz_axis": "at 15° to its shortest bond (to Ru)", "isotope": "139La", "quadrupole_coupling_size_MHz": 52.7, "highest_NQR_line_MHz": 11.2}, "La5": {"Vzz_1e21_V_per_m2": 4.74, "asymmetry": 0.87, "Vzz_axis": "at 43° to its shortest bond (to Ru)", "isotope": "139La", "quadrupole_coupling_size_MHz": 23.6, "highest_NQR_line_MHz": 4.65}, "La6": {"Vzz_1e21_V_per_m2": 2.19, "asymmetry": 0.46, "Vzz_axis": "at 71° to its shortest bond (to Ru)", "isotope": "139La", "quadrupole_coupling_size_MHz": 10.9, "highest_NQR_line_MHz": 2.29}, "La7": {"Vzz_1e21_V_per_m2": -5.85, "asymmetry": 0.8, "Vzz_axis": "at 76° to its shortest bond (to Ru)", "isotope": "139La", "quadrupole_coupling_size_MHz": 29.1, "highest_NQR_line_MHz": 5.81}, "La8": {"Vzz_1e21_V_per_m2": 9.62, "asymmetry": 0.73, "Vzz_axis": "at 14° to its shortest bond (to Ru)", "isotope": "139La", "quadrupole_coupling_size_MHz": 47.9, "highest_NQR_line_MHz": 9.69}, "Mg1": {"Vzz_1e21_V_per_m2": 1.74, "asymmetry": 0.41, "isotope": "25Mg", "quadrupole_coupling_size_MHz": 8.38, "highest_NQR_line_MHz": 2.44}, "Mg2": {"Vzz_1e21_V_per_m2": -1.35, "asymmetry": 0.69, "isotope": "25Mg", "quadrupole_coupling_size_MHz": 6.5, "highest_NQR_line_MHz": 1.81}, "Ru1": {"Vzz_1e21_V_per_m2": -14.5, "asymmetry": 0.33, "isotope": "101Ru", "quadrupole_coupling_size_MHz": 161, "highest_NQR_line_MHz": 47.2}, "Ru2": {"Vzz_1e21_V_per_m2": -11.4, "asymmetry": 0.87, "isotope": "101Ru", "quadrupole_coupling_size_MHz": 127, "highest_NQR_line_MHz": 34.3}, "Ru3": {"Vzz_1e21_V_per_m2": -12.5, "asymmetry": 0.2, "isotope": "101Ru", "quadrupole_coupling_size_MHz": 140, "highest_NQR_line_MHz": 41.5}, "Ru4": {"Vzz_1e21_V_per_m2": -8.87, "asymmetry": 0.8, "isotope": "101Ru", "quadrupole_coupling_size_MHz": 98.6, "highest_NQR_line_MHz": 27.0}}}, "ground_state": {"method": "r²SCAN", "program": "dft", "energy_above_hull_meV_per_atom": 99, "magnetic_order": "none"}, "notes_on_the_results": {"notes": ["At Mg1, Mg2, Ru1, Ru2, Ru3 and Ru4, a coarser mesh of k-points may change the gradient by up to a quarter, or by 0.04 × 10²¹ V/m² where it is small.", "Where the asymmetry is near 1, Vzz's sign and axis say little.", "The remaining notes are on the crystal's structure and ground state.", "Started from a learned potential's guess instead, DFT relaxes the crystal into another form, with space group P1 and 29.45 Å³ per atom, which is 21 meV per atom lower, and which the energy above the hull doesn't count."]}, "run_times": {"this_property": ["r²SCAN single point with electric field gradients, 2 runs (14 atoms): 54 s (245 k-points) and 70 s (486 k-points) on 16 vCPUs (AMD EPYC)."]}}